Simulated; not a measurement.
{"formula": "BaMgO2", "space_group": "Cmcm", "property": "point defect", "of": {"defect": "Cr on Mg's site"}, "method": {"name": "r²SCAN supercell at one k-point, searched from several starting structures in PBEsol, relaxed in VASP, given its energies by single points in our DFT code, corrected for its size, and set against HSE06's band edges", "program": "VASP 6.6.1 for the supercells' structures, with our DFT code for their energies, our DFT code for the band edges and the permittivity, and pydefect 0.10.1 for the correction", "known_error": "Twenty-nine levels of Ti to Cu, nearly all in tetrahedral semiconductors, were 0.2 eV from measured ones on average, but both in gaps of over 3.5 eV were 0.8 too high; formation energies were 0.5 eV off for Schottky and Frenkel pairs, nearly all in halides, and a like calculation of neutral oxygen vacancies was 0.8 eV off. All those tests but the oxygen vacancies' had VASP's energies for the supercells, and not our DFT code's. The cells weren't relaxed again in our DFT code, which would usually change the energies only slightly. A capture's relaxation and emission peak are more sensitive to that."}, "notes": ["Charges from +4 to −2 were calculated, in a supercell of 48 atoms whose images lie 10.0 Å apart. There, at one mean-value k-point, away from Γ, VASP relaxed 40 defect structures with PBEsol, and then, with r²SCAN, the best at each charge that the defect held. A relaxation stops, often at its first step in the second functional, once it is predicted to gain under 4 meV more in the first or 8 meV in the second, and that gain is counted. One that runs out of steps may have up to 50 meV left. The size correction (after Kumagai and Oba) uses a static permittivity of 13 to 21 by axis.", "The remaining notes are on the crystal's structure and ground state.", "The gap in r²SCAN is typically 20 to 30% too narrow, by our tests."], "caution": "Some of these results are doubtful; see the notes after them.", "structure": {"cell": {"a": 3.484, "b": 12.075, "c": 5.985}, "sites": [["Ba", "4c", 0, 0.3717, 0.25], ["Mg", "4c", 0, 0.1039, 0.25], ["O", "4a", 0, 0, 0], ["O", "4c", 0, 0.6887, 0.25]], "relaxed_in": "r²SCAN", "starting_structure": "a calculated one from the Open Quantum Materials Database"}, "values": {"host_band_gap_eV": 4.68, "stable_charges": [4, 3, 2, 1, 0, -1], "transition_levels": [{"charges": "+4/+3", "above_valence_band_eV": 0.22, "below_conduction_band_eV": 4.47}, {"charges": "+3/+2", "above_valence_band_eV": 0.83, "below_conduction_band_eV": 3.85}, {"charges": "+2/+1", "above_valence_band_eV": 2.69, "below_conduction_band_eV": 2.0}, {"charges": "+1/0", "above_valence_band_eV": 3.52, "below_conduction_band_eV": 1.16}, {"charges": "0/-1", "above_valence_band_eV": 3.99, "below_conduction_band_eV": 0.7}], "formation_energy_with_fermi_level_at_valence_band_top_eV": {"+4": -6.13, "+3": -5.92, "+2": -5.08, "+1": -2.4, "0": 1.13, "-1": 5.12}, "formation_energy_with_fermi_level_in_mid_gap_eV": -0.4, "growth_for_these_energies": {"favours_the_defect": "most", "chemical_potentials_from_elements_at_0_K_eV": {"Cr": 0.0, "Mg": -1.59}, "in_equilibrium_with": ["the phases into which the crystal would decompose, in its place", "elemental Cr", "solid BaO from the Materials Project", "solid MgO from the Materials Project", "solid Ba₃Cr₂O₆ (structure by analogy)"]}, "unpaired_electrons": {"+4": 0, "+3": 1, "+2": 2, "+1": 3, "0": 4, "-1": 5}, "capture_of_a_carrier": {"charge_before": 1, "captures": "hole", "zero_phonon_line_eV": 2.69, "relaxation_energy_eV": 1.38, "mean_phonon_energy_meV": 68, "huang_rhys_factor": 20.4, "classical_barrier_to_nonradiative_capture_eV": 0.31, "emission_peak_if_radiative_eV": 1.3, "emission_width_at_300_K_eV": 0.78}}, "ground_state": {"method": "r²SCAN", "program": "our DFT code", "energy_above_hull_meV_per_atom": 72, "magnetic_order": "none"}, "notes_on_the_results": {"notes": ["Aligned by the mean electrostatic potential, HSE06's valence-band top lies 0.77 eV below r²SCAN's, and its conduction-band bottom 0.25 eV above r²SCAN's, whose gap is 3.66 eV with the supercell's settings. Unless it is said below, a deep level stays put while those edges move, so its depth changes by that edge's shift.", "The formation energies and levels are from single points in our DFT code with r²SCAN, at the same k-point, on the structures that VASP relaxed: the perfect cell's and the defect's at charges of +4, +3, +2, +1, 0, −1 and −2. The elements' energies are our DFT code's too, as the chemical potentials are. The structures, the spins, the orbitals that decide which states count and the relaxation that follows a capture are VASP's. So are r²SCAN's own gap and band edges above, and the energy by which the perfect crystal traps a carrier, which therefore compares only roughly with the energies here.", "At a charge of +4, it has 4 O at 1.66 Å, where Mg had 4 O at 1.95 to 2.02 Å. At a charge of +3, with one unpaired electron and 90% of the atoms' spin on one Cr, it has 4 O at 1.72 Å, where Mg had 4 O at 1.95 to 2.02 Å. At a charge of +2, with two unpaired electrons and 94% of the atoms' spin on one Cr, it has 4 O at 1.79 Å, where Mg had 4 O at 1.95 to 2.02 Å. At a charge of +1, with three unpaired electrons and 94% of the atoms' spin on one Cr, it has 4 O at 1.88 to 1.94 Å, where Mg had 4 O at 1.95 to 2.02 Å. At a charge of 0, with four unpaired electrons and 94% of the atoms' spin on one Cr, it has 4 O at 1.98 to 2.05 Å, where Mg had 4 O at 1.95 to 2.02 Å.", "These energies put the crystal 72 meV per atom above its competing phases of other formulas, so it is taken as level with them, which narrows the chemical potentials' range or fixes them.", "At a charge of +1 the defect can capture a hole from the valence-band top, which frees 2.69 eV. The atoms then move, by 2.6 amu^½ Å in mass-weighted distance, and give 1.38 eV to phonons, so the emission peaks at 1.30 eV. Of that relaxation, 0.47 eV is the correction for the cell's size, mostly for the ions' polarisation beyond it. The motion and its forces are only those within the cell. By the forces that set off that motion, the phonons' mean energy is 68 meV, and so the Huang–Rhys factor is 20. That makes the band 0.72 eV wide at half its height in the cold, and 0.78 eV at 300 K. The two states' parabolas cross 0.31 eV up, which is the classical barrier to capture without light. Any error in HSE06's gap passes into these energies. Stiff modes rule the phonons' mean energy, so the Huang–Rhys factor is a lower bound. This isn't the light of a transition within Cr's own d or f shells, which wasn't calculated. The hole is taken from its band's edge, though by this method it first traps itself in this crystal, by 0.39 eV, which would lower the zero-phonon line by as much. In our tests in GaN, this method's emission peaks were 0.15 to 0.9 eV too low.", "Where Cr has a partly filled d or f shell, its levels are less sure, since r²SCAN misplaces such a shell. That near the valence-band top, and at so high a charge, (+4/+3) may not lie in the gap at all, given the error of the correction for the cell's size.", "These numbers aren't settled, and are only for information. With the Fermi level at the valence-band top, the formation energy came out at 13.13 eV at a charge of −2.", "O₂ is taken as no richer than at 1000 K and 1 bar, and all else is at 0 K. With the Fermi level less than 2.54 eV above the valence-band top its energy is below zero, so it would form until it had pushed the Fermi level back. No growth is in equilibrium with so unstable a crystal. Its own atoms' chemical potentials are on average 0.07 eV higher than those that are used, and one element's may be many times that, which would shift the formation energies, but not the levels.", "The size correction reaches 3.1 eV, so the energy at a charge of +4 and +3 is less sure. The level (+4/+3) lies inside r²SCAN's own valence band, and would leave the gap if it moved with that edge to HSE06's. By this method, the last hole at a charge of +4 is bound hardly more deeply, if at all, than one that traps itself in the perfect crystal, which gains 0.39 eV with its self-interaction avoided. So it may belong or pass to the host, and that charge may not be stable. Its structure at a charge of −1 isn't described here, and may differ by bonds that are broken or made. Only the nearest neighbours are listed, so longer bonds may be left out. HSE06 often makes so wide a gap too narrow, by a few tenths of an eV or, in the widest, by over 2 eV, so levels may lie further from one edge or both than is given, and one just inside the true gap may be missed. The edges' error also passes into the formation energies of charged states, and of those with a shallow or localised carrier.", "The remaining notes are on the crystal's structure and ground state.", "The crystal's relaxation began in space group Pnma with 16 atoms in the primitive cell, and ended within 0.03 Å of the higher symmetry of space group Cmcm.", "Another structure of this formula, one from the Materials Project in space group P3_121, lies 17 meV per atom below the crystal."]}, "run_times": {"this_property": ["Our DFT code, r²SCAN single point (8 atoms, 80 k-points): 7 s on 4 vCPUs (Intel Xeon).", "Our DFT code, HSE06 single point with band energies (8 atoms, 48 k-points, bands at 1 k-point): 15 s on 16 vCPUs (Intel Xeon).", "Our DFT code, r²SCAN single point with band energies (8 atoms, 162 k-points, bands at 4 k-points): 9 s on 4 vCPUs (Intel Xeon).", "Our DFT code, r²SCAN DFPT Γ-point phonons, permittivity and Born charges with their ground state (8 atoms, 80 k-points, further k-points of its own for the field's response): 12 s on 16 vCPUs (AMD EPYC).", "pydefect, finite-size charge corrections, 42 runs: 1 to 3 s each on 4 vCPUs, summing to 86 s.", "Our DFT code, r²SCAN single point, 8 runs (48 atoms, 1 k-point): from 19 s to 65 s (spin-polarised) on 4 vCPUs (Intel Xeon), summing to 4.8 min.", "Its runs, timed or not, include those on the perfect crystal, and any on an element, but not those behind its hull of competing phases."]}}